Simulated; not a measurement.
{"formula": "YRhBN", "space_group": "P4/nmm", "property": "optical response and colour of a metal", "method": {"name": "r²SCAN", "program": "dft", "known_error": "In our tests on 21 metals, its reflectance near 633 nm missed the measured one by 4 percentage points in the median, but by 19 to 28 in copper, TiN and AuAl₂, and in an earlier test by 38 in VN."}, "notes": ["The spectrum is that of independent particles, without local fields or spin–orbit coupling. The free electrons' damping isn't calculated, but taken as 0.1 eV. The transitions between bands are smeared by 0.1 eV, and their lifetimes, which would smooth peaks and dips, are left out.", "A reflectance is a flat surface's at normal incidence, and the colour is that of its mirror reflection in daylight. They and ε are means over polarisations. The film is free-standing and has that mean ε, and the sunlight is AM1.5G. The sphere is far smaller than the wavelength, and a value for a range is a mean over photon energy. The dip is the lowest clear local minimum from 390 to 750 nm, and its place is only rough.", "The lowest plasmon is taken as the first energy at which ε₁ rises through zero with an ε₂ under 2, or under 5 if that zero is sharp. The strongest peak of energy loss can lie far higher. Over 8 eV ε₁ often grazes zero, so the plasmon can be many eV wide, and another zero could have counted. Its energy hasn't been tested against measurement."], "values": {"unscreened_plasma_energy_of_free_electrons_eV": 3.44, "least_unscreened_plasma_energy_over_polarisations_eV": 3.35, "polarisation_of_plasmon_and_onset": "none, as they are those of the mean ε", "lowest_plasmon_eV": 16.89, "interband_onset_eV": null, "reflectance_percent": {"450 nm": 32, "550 nm": 42, "633 nm": 42, "650 nm": 41}, "permittivity_at_633_nm": {"ε1": 4.9, "ε2": 11}, "dip_in_reflectance": {"wavelength_nm": 450, "reflectance_percent": 32}, "interband_ε2": {"0.5 eV": 10, "0.75 eV": 32, "1 eV": 36, "1.25 eV": 14, "1.5 eV": 9.4, "2 eV": 11, "3 eV": 10, "5 eV": 6.6}, "colour_CIELAB": {"L*": 71, "a*": -3, "b*": 11, "C*": 11}, "sunlight_absorbed_by_an_opaque_piece_percent": 54, "daylight_through_a_10_nm_film_percent": 39, "width_of_hyperbolic_range_eV": 0.0, "absorption_of_a_small_sphere_in_water_um2_per_um3": {"400 to 700 nm": 18, "700 to 1350 nm": 8.6}, "mean_interband_ε2_from_800_to_2500_nm": 21}, "structure": {"origin_choice": 2, "cell": {"a": 3.699, "c": 7.411}, "sites": [["Y", "2c", 0.25, 0.25, 0.3361], ["Rh", "2a", 0.75, 0.25, 0], ["B", "2c", 0.25, 0.25, 0.8451], ["N", "2c", 0.25, 0.25, 0.6445]], "relaxed_in": "r²SCAN", "starting_structure": "a calculated one from the Open Quantum Materials Database"}, "ground_state": {"method": "r²SCAN", "program": "dft", "energy_above_hull_meV_per_atom": 0, "magnetic_order": "none"}, "notes_on_the_results": {"notes": ["The free electrons' plasma energy is 3.44 eV (3.5 across c and 3.3 along c). The mean ε₁ first rises through zero at 0.57 eV, but with an ε₂ of 19 that is too damped to count as a plasmon. The lowest zero that is sharp, or has little loss, is the plasmon at 16.89 eV.", "Up to 8 eV, the mean ε₂ of the transitions between bands has local peaks of 36 at 0.9 eV and 7.2 at 6.2 eV. It is already over 1 at 0.3 eV, the lowest energy that is looked at, so no onset is given. A clear window, in which it stays under 1 just above the plasmon, is looked for only where the plasmon lies under 5 eV.", "At 633 nm, depending on the polarisation, it reflects 43% across c and 39% along c, a contrast of 4 points.", "Between 0.5 and 5 eV, a small sphere of it in water absorbs with its most prominent peak at 2.49 eV, where its cross-section for each volume is 25 μm² per μm³ and ε is −0.05 + 6.3i for the polarisation that absorbs most. By 5 eV that cross-section has risen further, to 52. The sphere's plasmon needs ε₁ near −3.5 and a small ε₂.", "From 3.69 eV to 5.23 eV, ε₁ is negative for one polarisation and positive for another, and that is the widest of several such stretches. But to count as hyperbolic it has to be larger in size than ε₂ in both, and no such range is 0.05 eV wide. Within that stretch it comes nearest at 4.08 eV, where ε is 4.1 + 6.3i across c and −4.6 + 10i along c."]}, "run_times": {"this_property": ["r²SCAN single point with independent-particle optics (8 atoms, 576 k-points, 53 empty bands): 27 min on 4 vCPUs (AMD EPYC)."]}}